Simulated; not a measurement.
{"material": "amorphous SiO₂/largely crystalline HfO₂ with an oxide layer of 50% P and 50% W", "family": "dipole layers between amorphous silica and largely crystalline hafnia", "design": {"dopant": "W", "codopant": "P", "share": 50}, "added_cations_1e14_per_cm2": {"P": 3.63, "W": 3.63}, "method": "Learned potentials made this structure. NEP89 quenched the two films, and PET-MAD relaxed them, and then, with every mass set to 25 u, melted the middle of the stack at 5000 K, held it at 3200 K for 4.5 ps, cooled it to 1400 K in 9 ps and then to 100 K, and relaxed it. r²SCAN at 500 eV (PAW, Γ point, dipole correction) then relaxed it for up to 12 steps, towards 0.12 eV/Å. Atoms tagged 0 stayed where the potentials put them, and those tagged 2 moved as one body. The undoped stacks' and crystalline oxides' values were calculated beforehand in the DFT code, with the same PAW files. A threshold shift is the vacuum step of a blank, which is the same stack with a layer of HfO₂, less this stack's. In trials with P alone, no chain of bonds joined the silica to the hafnia in 3 of 16 cells. The shift of such a cell is that of two separate faces with the oxide between them, and not of a bonded gate stack.", "check_against_measurements": "This method missed its check: for six elements, differences between mean shifts were 0.32 V off, where 0.25 was allowed and predicting no change gives 0.44. That supports a large change's direction, and not its size. The other quantities are unchecked. No measured shift was compared for P. No measured shift was compared for W.", "limits": "There is no silicon channel, gate metal or fixed charge, and the layer was put at the interface by hand. The potentials have no explicit long-range electrostatics. PET-MAD's energies favour large dipoles more than r²SCAN's do, so it probably exaggerates differences between layers. The slab's free faces can set its gap. The melt's height is fixed by an assumed volume for each oxide, which the added thickness mostly repeats.", "note": "This is one small glass. Its step scatters from glass to glass by 0.6 to 1.2 V, depending on the layer, so only the mean of many is a prediction. A state's shares are as the DFT code divides it among the atoms, and another division would give other shares.", "zero_of_the_shifts": "The blank only adds HfO₂ to HfO₂, which should shift nothing, yet its vacuum step lies 0.26 ± 0.05 V from that of the stack with no layer, for an unknown cause. So the zero of these shifts is unsure by about that much, and those from the blank were mostly more negative than the measured ones.", "threshold_shift_of_all_cells_V": {"mean": -0.335, "standard_error": 0.097, "cells": 124, "mean_from_the_stack_with_no_layer": -0.058}, "r2SCAN": {"vacuum_step_hafnia_less_silica_eV": -0.649, "slab_gap_eV": 2.548, "highest_filled_state_shares": {"O": 0.95, "Si": 0.0, "Hf": 0.05, "W": 0.0, "P": 0.01}, "lowest_empty_state_shares": {"O": 0.39, "Si": 0.01, "Hf": 0.03, "W": 0.57, "P": 0.0}, "threshold_shift_V": -0.147, "largest_force_left_eV_per_angstrom": 0.074, "dopants": {"P": {"effective_coordination_number": 3.93, "oxygen_bond_angstrom": 1.538, "share_of_its_oxygens_on_Si": 0.0, "share_of_its_oxygens_on_Hf": 0.8}, "W": {"effective_coordination_number": 4.36, "oxygen_bond_angstrom": 1.824, "share_of_its_oxygens_on_Si": 0.06, "share_of_its_oxygens_on_Hf": 0.53}}, "Si_O_Si_bridges": 47, "oxygens_on_one_Si": 2, "O_O_bonds": 0}, "structure_from_the_learned_potentials": {"cell_angstrom": [10.5, 10.5, 30.0], "elements": "O Si O O Si O O O Si O O O Si Si O O Si O O Si Si Si O O O O O O O Si Si O O Si O Si Si O Si O O O O O O O Si O O Si O Si O Si O Si O O O Si O O O Si O O Si Si O O O O O O Hf O O Hf O Hf O Hf O O Hf O O O O O O Hf O O Hf Hf O O Hf O Hf O O O O O O Hf Hf Hf O Hf O Hf Hf O Hf O O O O Hf O O O Hf Hf O O Hf O O O Hf O O Hf O O O Hf O O O O W O O O O O P O O O P O O P O O O W O O W O P O O W O O O", "tags": "111010011110011110000000011011011100110100001000111110100110100100001011222122221211212122112121111122112111112221121122112212211222121112221221111111111111111111111111111111", "positions_angstrom": [[0.451, 8.504, 12.168], [9.747, 9.534, 11.846], [5.977, 6.182, 8.894], [5.727, 4.44, 7.109], [4.104, 8.157, 11.472], [9.86, 3.636, 5.709], [4.069, 10.345, 7.447], [7.618, 7.866, 10.248], [0.928, 1.537, 12.876], [9.253, 3.882, 10.781], [5.627, 8.017, 12.127], [3.89, 1.062, 5.105], [5.192, 7.603, 5.893], [6.125, 1.114, 10.64], [1.14, 4.48, 9.807], [3.224, 5.737, 8.891], [1.616, 5.896, 9.063], [2.062, 2.992, 5.458], [9.553, 6.292, 5.867], [6.739, 4.906, 8.266], [4.602, 10.347, 5.902], [10.162, 10.208, 6.335], [0.714, 2.523, 7.645], [4.682, 3.587, 5.021], [3.867, 2.398, 7.364], [8.285, 9.059, 12.463], [2.28, 1.314, 12.068], [0.279, 1.008, 5.537], [8.827, 2.203, 8.794], [8.544, 8.688, 9.18], [3.622, 2.554, 5.744], [1.194, 7.02, 10.15], [4.843, 1.496, 11.553], [6.986, 8.695, 11.506], [6.201, 0.14, 6.07], [4.479, 6.776, 8.737], [1.264, 7.139, 11.789], [0.484, 1.932, 10.112], [4.22, 1.172, 8.389], [3.167, 0.976, 9.613], [7.399, 4.626, 5.133], [4.439, 8.884, 5.195], [8.222, 4.952, 7.58], [5.248, 6.187, 5.098], [5.682, 1.342, 9.078], [1.017, 6.368, 7.574], [5.783, 4.693, 5.516], [9.318, 7.638, 8.202], [0.497, 5.902, 12.501], [0.328, 3.446, 10.741], [3.6, 9.68, 11.596], [3.459, 0.721, 11.199], [10.257, 0.466, 12.509], [8.778, 4.847, 6.033], [6.47, 10.077, 10.861], [7.301, 9.563, 6.572], [8.658, 9.953, 5.794], [1.422, 1.577, 14.434], [2.884, 7.277, 12.112], [10.303, 7.266, 6.958], [7.432, 1.966, 11.044], [10.142, 0.188, 7.889], [4.367, 7.405, 7.263], [8.112, 3.001, 10.011], [7.586, 9.566, 8.175], [0.325, 8.695, 6.304], [10.347, 1.604, 8.656], [0.586, 2.57, 6.029], [0.532, 3.118, 12.389], [6.732, 8.081, 6.17], [9.49, 9.6, 10.209], [4.283, 7.878, 9.889], [8.792, 9.404, 22.965], [5.293, 6.681, 23.164], [1.794, 8.155, 24.55], [2.421, 5.887, 19.412], [3.535, 1.759, 24.974], [0.04, 0.318, 23.444], [5.286, 4.151, 22.967], [0.04, 5.567, 23.451], [7.141, 5.353, 21.284], [5.295, 8.154, 24.554], [3.688, 5.056, 21.394], [3.816, 0.443, 15.588], [7.041, 0.317, 23.451], [3.306, 8.067, 21.361], [7.039, 1.756, 24.979], [7.412, 2.76, 20.581], [0.043, 9.45, 24.917], [1.791, 6.68, 23.162], [8.351, 8.607, 16.371], [8.877, 4.361, 20.621], [1.79, 1.431, 23.158], [8.399, 8.53, 18.887], [8.787, 2.903, 24.555], [1.629, 9.152, 20.837], [3.469, 0.103, 21.305], [5.688, 5.01, 19.171], [5.344, 0.455, 17.246], [4.636, 10.169, 19.02], [1.787, 2.902, 24.551], [7.046, 9.45, 24.927], [9.261, 1.774, 16.984], [8.648, 5.71, 19.171], [3.542, 7.011, 24.974], [1.508, 0.227, 19.424], [4.508, 2.474, 20.462], [5.406, 4.101, 20.85], [0.074, 1.471, 18.678], [9.782, 4.786, 13.674], [0.039, 1.756, 24.975], [3.541, 5.567, 23.449], [8.792, 6.681, 23.163], [3.289, 1.239, 19.593], [1.918, 4.442, 20.744], [8.79, 1.434, 23.162], [9.959, 5.192, 17.47], [10.439, 8.036, 20.781], [3.545, 9.453, 24.925], [0.044, 7.008, 24.978], [1.782, 2.723, 19.791], [8.943, 9.228, 20.861], [5.298, 9.401, 22.969], [5.291, 1.43, 23.165], [6.792, 8.14, 20.784], [8.794, 8.154, 24.552], [7.04, 5.566, 23.452], [0.1, 5.121, 21.292], [4.631, 7.396, 19.316], [3.54, 0.317, 23.448], [7.03, 4.199, 24.928], [1.797, 9.402, 22.964], [6.901, 3.91, 9.508], [5.287, 2.905, 24.553], [1.327, 1.636, 17.079], [10.476, 10.478, 21.416], [4.884, 9.022, 20.819], [8.781, 4.153, 22.97], [7.045, 7.007, 24.979], [1.787, 4.152, 22.968], [6.802, 6.617, 19.403], [0.033, 4.199, 24.924], [3.536, 4.202, 24.925], [6.685, 7.283, 14.955], [1.498, 4.809, 17.152], [8.099, 2.654, 15.951], [2.296, 8.33, 18.976], [10.109, 7.253, 17.519], [9.909, 3.461, 19.04], [6.784, 6.933, 17.389], [8.195, 4.161, 16.932], [6.877, 7.973, 16.301], [10.032, 5.318, 15.477], [8.829, 0.81, 19.718], [4.793, 5.454, 15.648], [7.384, 1.311, 20.014], [6.928, 0.319, 21.119], [9.083, 2.89, 14.439], [9.351, 8.577, 17.665], [3.822, 1.796, 17.607], [2.243, 6.082, 14.782], [3.319, 6.795, 17.315], [6.262, 5.368, 14.348], [5.279, 5.268, 12.976], [7.975, 5.485, 13.503], [2.645, 1.756, 15.903], [6.719, 1.45, 16.09], [3.166, 7.108, 18.843], [3.161, 3.437, 15.538], [6.597, 3.698, 14.879], [2.969, 5.358, 16.117], [6.622, 1.285, 18.715], [5.917, 9.133, 16.505], [10.165, 9.826, 17.702]]}, "structure_after_r2SCAN": {"cell_angstrom": [10.5, 10.5, 30.0], "elements": "O Si O O Si O O O Si O O O Si Si O O Si O O Si Si Si O O O O O O O Si Si O O Si O Si Si O Si O O O O O O O Si O O Si O Si O Si O Si O O O Si O O O Si O O Si Si O O O O O O Hf O O Hf O Hf O Hf O O Hf O O O O O O Hf O O Hf Hf O O Hf O Hf O O O O O O Hf Hf Hf O Hf O Hf Hf O Hf O O O O Hf O O O Hf Hf O O Hf O O O Hf O O Hf O O O Hf O O O O W O O O O O P O O O P O O P O O O W O O W O P O O W O O O", "tags": "111010011110011110000000011011011100110100001000111110100110100100001011222122221211212122112121111122112111112221121122112212211222121112221221111111111111111111111111111111", "positions_angstrom": [[0.454, 8.527, 12.134], [9.73, 9.535, 11.817], [5.98, 6.186, 8.884], [5.727, 4.44, 7.109], [4.095, 8.164, 11.445], [9.86, 3.636, 5.709], [4.069, 10.345, 7.447], [7.605, 7.86, 10.235], [0.878, 1.552, 12.788], [9.253, 3.89, 10.76], [5.612, 8.014, 12.096], [3.89, 1.062, 5.105], [5.192, 7.603, 5.893], [6.118, 1.114, 10.641], [1.128, 4.51, 9.755], [3.236, 5.729, 8.883], [1.631, 5.919, 9.043], [2.062, 2.992, 5.458], [9.553, 6.292, 5.867], [6.739, 4.906, 8.266], [4.602, 10.347, 5.902], [10.162, 10.208, 6.335], [0.714, 2.523, 7.645], [4.682, 3.587, 5.021], [3.867, 2.398, 7.364], [8.279, 9.053, 12.442], [2.25, 1.298, 12.029], [0.279, 1.008, 5.537], [8.826, 2.2, 8.793], [8.534, 8.68, 9.175], [3.622, 2.554, 5.744], [1.226, 7.085, 10.082], [4.835, 1.5, 11.548], [6.976, 8.692, 11.494], [6.201, 0.14, 6.07], [4.479, 6.776, 8.737], [1.259, 7.168, 11.721], [0.494, 1.951, 10.094], [4.22, 1.172, 8.389], [3.162, 0.981, 9.602], [7.399, 4.626, 5.133], [4.439, 8.884, 5.195], [8.222, 4.952, 7.58], [5.248, 6.187, 5.098], [5.682, 1.342, 9.075], [1.017, 6.368, 7.574], [5.783, 4.693, 5.516], [9.318, 7.638, 8.202], [0.455, 5.903, 12.313], [0.339, 3.474, 10.693], [3.6, 9.685, 11.573], [3.453, 0.725, 11.187], [10.203, 0.491, 12.424], [8.778, 4.847, 6.033], [6.466, 10.078, 10.852], [7.301, 9.563, 6.572], [8.658, 9.953, 5.794], [1.306, 1.585, 14.343], [2.872, 7.284, 12.068], [10.303, 7.266, 6.958], [7.427, 1.967, 11.039], [10.142, 0.188, 7.889], [4.367, 7.405, 7.263], [8.105, 2.998, 10.007], [7.586, 9.566, 8.175], [0.325, 8.695, 6.304], [10.347, 1.604, 8.656], [0.586, 2.57, 6.029], [0.558, 3.149, 12.319], [6.732, 8.081, 6.17], [9.481, 9.593, 10.184], [4.284, 7.897, 9.863], [8.712, 9.446, 22.615], [5.212, 6.724, 22.814], [1.713, 8.198, 24.2], [2.352, 5.93, 19.06], [3.454, 1.802, 24.624], [-0.041, 0.361, 23.094], [5.206, 4.194, 22.617], [-0.041, 5.61, 23.1], [7.049, 5.404, 20.935], [5.214, 8.197, 24.204], [3.597, 5.077, 21.041], [3.752, 0.502, 15.308], [6.96, 0.36, 23.101], [3.236, 8.111, 21.018], [6.958, 1.799, 24.629], [7.34, 2.804, 20.234], [-0.038, 9.493, 24.567], [1.71, 6.723, 22.812], [8.317, 8.619, 16.016], [8.792, 4.411, 20.296], [1.709, 1.474, 22.808], [8.324, 8.582, 18.53], [8.706, 2.946, 24.205], [1.549, 9.194, 20.492], [3.403, 0.145, 20.959], [5.588, 5.055, 18.822], [5.276, 0.466, 16.909], [4.558, 10.203, 18.668], [1.707, 2.946, 24.201], [6.966, 9.493, 24.577], [9.218, 1.797, 16.673], [8.561, 5.748, 18.841], [3.462, 7.054, 24.624], [1.46, 0.261, 19.089], [4.501, 2.483, 20.115], [5.323, 4.145, 20.506], [0.015, 1.505, 18.405], [9.655, 4.809, 13.408], [-0.041, 1.799, 24.625], [3.46, 5.61, 23.099], [8.711, 6.724, 22.813], [3.232, 1.292, 19.272], [1.819, 4.498, 20.408], [8.709, 1.477, 22.811], [9.876, 5.231, 17.179], [10.352, 8.093, 20.424], [3.464, 9.496, 24.575], [-0.036, 7.051, 24.628], [1.721, 2.748, 19.527], [8.852, 9.278, 20.507], [5.218, 9.444, 22.619], [5.21, 1.473, 22.815], [6.718, 8.188, 20.431], [8.713, 8.197, 24.201], [6.959, 5.609, 23.102], [0.012, 5.186, 20.955], [4.554, 7.45, 18.96], [3.459, 0.36, 23.098], [6.95, 4.242, 24.578], [1.716, 9.445, 22.614], [6.897, 3.91, 9.504], [5.206, 2.948, 24.203], [1.311, 1.812, 16.89], [10.392, 10.543, 21.05], [4.813, 9.064, 20.48], [8.701, 4.196, 22.62], [6.964, 7.05, 24.629], [1.707, 4.195, 22.618], [6.717, 6.655, 19.056], [-0.048, 4.242, 24.574], [3.455, 4.245, 24.575], [6.645, 7.31, 14.605], [1.423, 4.859, 16.824], [8.03, 2.668, 15.679], [2.208, 8.373, 18.646], [10.051, 7.286, 17.208], [9.862, 3.516, 18.745], [6.733, 6.958, 17.039], [8.094, 4.157, 16.675], [6.842, 7.995, 15.946], [9.882, 5.367, 15.2], [8.735, 0.848, 19.38], [4.675, 5.578, 15.243], [7.294, 1.357, 19.67], [6.831, 0.368, 20.773], [8.968, 2.93, 14.141], [9.298, 8.614, 17.325], [3.815, 1.897, 17.312], [2.076, 6.178, 14.499], [3.226, 6.87, 16.971], [6.156, 5.382, 13.98], [5.208, 5.189, 12.586], [7.874, 5.534, 13.148], [2.624, 1.849, 15.697], [6.639, 1.483, 15.767], [3.087, 7.161, 18.505], [3.101, 3.516, 15.21], [6.507, 3.751, 14.567], [2.87, 5.44, 15.784], [6.54, 1.326, 18.372], [5.894, 9.166, 16.157], [10.116, 9.859, 17.356]]}, "run_times": ["melt and quench of 2 cells with the learned potential PET-MAD, 64 runs (174 atoms): 2,220 to 6,675 s each on 4 vCPUs (AMD EPYC, Intel Xeon).", "r²SCAN relaxation, 128 runs (174 atoms): 137 to 687 s each on 16 vCPUs (AMD EPYC, Intel Xeon).", "HSE06 single point, 4 runs (174 atoms): 412 to 804 s each on 16 vCPUs (AMD EPYC, Intel Xeon)."]}